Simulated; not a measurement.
{"material": "amorphous Ge₂₅Si₆Te₄₁Se₂₈", "family": "selector and phase-change alloys", "design": {"base": "Te", "second": "Se", "second_percent": 28, "third": "Ge", "third_percent": 25, "fourth": "Si", "fourth_percent": 6}, "nominal_atomic_percent": {"Ge": 25.0, "Se": 28.0, "Si": 6.0, "Te": 41.0}, "method": "One cell of this glass, which learned potentials quenched from the melt and DFT then relaxed. One cell's values scatter about the glass's. The melts were cooled under a load, which was chosen to bring six trial glasses near their measured densities. So fast a quench leaves more disorder than a real glass has, and the composition may really crystallise or unmix. VASP then calculated the cells in r²SCAN+rVV10 at one k-point, without spin. A cell counts as relaxed if no force is over 0.15 eV/Å. A learned potential proposes how the ions follow a strain or a field, and directions in which it slides are pinned. That can leave one cell's modulus a fifth too high. The moduli are Voigt's averages, an upper bound. Neighbours are counted within 0.4 Å of the sum of their covalent radii but not across four-membered rings, and their means are over the atoms. The mean bond length averages each kind of bond's median. The formation energy is from the elements' crystals and molecules, whose runs had their own cutoff and k-meshes, with no correction. The electrons' responses are plain r²SCAN's. The spectrum is of independent electrons on a finer mesh, with the empty bands raised by HSE06's shift. Tauc's line is fitted where α is 100,000 to 400,000 per cm. The index is at 1550 nm, from that spectrum alone. The index leaves out the defects' absorption, below the Tauc gap or under 0.25 eV in r²SCAN. A nearly gapless cell's index can be a fifth from the others'.", "check_against_measurements": {"summary": "Against measurements on chalcogenide films and glasses, this method's mean error, and its root-mean-square error in a change, were: density 3% low and 4% (32 cases, and 1 with no value); Young's modulus 14% low and 20% (32 cases); index 7% high and 11% (18 cases); dielectric constant κ 4% high and 24% (8 cases, and 2 with no value); Tauc gap 22% low and 29% (27 cases). Over amorphous materials of all sorts, they were 1% high and 2% for 50 bond lengths, and 1% high and 13% for 53 coordination numbers. Between like materials the Tauc gap did no better than predicting no change. There were too few cases to judge dielectric constant κ. No formation energy or thermal conductivity was compared.", "properties": {"density": {"bar": "met", "least_change_taken_as_resolved": "10%"}, "Young's modulus": {"bar": "missed, with an error in a change of 20%, against a bar of 13% and 44% for predicting no change", "least_change_taken_as_resolved": "22%"}, "refractive index": {"bar": "missed, with an error in a change of 11%, against a bar of 3.5% and 22% for predicting no change", "least_change_taken_as_resolved": "13%"}, "mean bond length": {"bar": "missed, with an error in a change of 2.7% among films, against a bar of 2% and 22% for predicting no change", "least_change_taken_as_resolved": "4%"}, "mean coordination number": {"bar": "missed, with an error in a change of 13% (15% among films), against a bar of 10% and 69% for predicting no change", "least_change_taken_as_resolved": "17%"}}, "failed": {"Tauc gap, between like materials": "an error in a change of 29%, against a bar of 9% and 24% for predicting no change"}}, "atoms_in_the_cell": {"Ge": 25, "Se": 28, "Si": 6, "Te": 41}, "density_g_per_cm3": 4.822, "youngs_modulus_gpa": 20.781, "mean_coordination": 2.6, "mean_bond_length_angstrom": 2.526, "formation_energy_ev_per_atom": -0.08, "bulk_modulus_gpa": 13.482, "shear_modulus_gpa": 8.358, "failures": [], "structure_from_the_learned_potential": {"cubic_cell_side_angstrom": 14.761, "positions_angstrom": {"Ge": [[6.973, 5.011, 12.219], [14.63, 2.939, 8.995], [0.0, 0.513, 5.801], [9.522, 5.308, 14.666], [4.961, 11.864, 2.316], [6.462, 3.582, 3.431], [11.406, 11.653, 14.178], [9.161, 12.879, 11.31], [4.505, 13.339, 0.408], [2.699, 0.757, 8.626], [8.874, 10.275, 8.764], [4.292, 2.522, 9.607], [12.471, 12.114, 3.941], [11.567, 5.167, 3.259], [8.016, 12.447, 0.132], [4.329, 6.758, 1.95], [6.366, 6.648, 4.943], [7.183, 0.59, 9.588], [2.017, 2.493, 12.925], [13.272, 9.449, 1.457], [11.425, 2.48, 6.286], [0.618, 8.144, 7.265], [1.573, 4.805, 8.904], [1.562, 11.743, 8.65], [5.21, 0.666, 3.163]], "Se": [[7.668, 4.538, 5.193], [6.271, 7.412, 7.266], [14.416, 8.675, 3.438], [8.22, 8.167, 4.329], [13.842, 2.803, 6.713], [9.43, 5.583, 2.262], [5.697, 1.552, 11.238], [0.775, 6.374, 5.705], [6.445, 13.911, 13.926], [2.221, 5.643, 2.256], [2.305, 1.061, 6.3], [3.879, 3.459, 14.282], [11.044, 8.668, 11.679], [11.082, 10.192, 4.351], [12.222, 2.561, 0.58], [11.633, 5.591, 13.637], [9.89, 8.42, 7.682], [3.778, 0.63, 1.252], [6.126, 5.201, 1.655], [7.097, 13.023, 10.097], [8.932, 5.538, 10.71], [4.433, 2.629, 4.265], [0.673, 0.903, 9.922], [7.522, 10.946, 6.932], [13.228, 9.118, 7.042], [11.641, 6.566, 5.218], [13.508, 5.802, 2.07], [8.932, 11.176, 13.028]], "Si": [[8.976, 7.606, 11.563], [12.639, 8.6, 4.87], [11.788, 7.859, 13.698], [2.607, 5.254, 0.032], [7.946, 8.723, 6.48], [13.97, 3.748, 1.185]], "Te": [[10.175, 13.786, 0.672], [14.212, 8.594, 13.945], [3.705, 13.17, 9.066], [12.96, 12.738, 12.035], [7.236, 10.671, 1.869], [7.886, 7.291, 13.854], [12.179, 5.576, 8.738], [10.661, 13.996, 4.143], [9.646, 0.45, 12.396], [2.716, 12.401, 13.554], [8.297, 3.241, 13.83], [0.815, 0.26, 14.677], [7.252, 9.138, 10.49], [10.8, 11.833, 9.6], [10.761, 8.851, 1.061], [0.372, 4.605, 13.731], [3.092, 9.116, 11.079], [0.485, 7.044, 9.668], [0.087, 0.229, 2.692], [0.036, 11.988, 5.118], [12.784, 3.663, 10.627], [9.55, 1.632, 9.862], [2.519, 9.924, 7.016], [4.304, 8.45, 3.915], [4.797, 10.896, 12.395], [2.875, 5.249, 6.692], [14.237, 13.157, 7.59], [3.142, 4.467, 10.939], [5.818, 3.694, 7.845], [6.28, 1.058, 7.162], [10.047, 4.256, 7.593], [10.695, 0.028, 6.851], [7.645, 1.418, 2.639], [2.886, 10.341, 2.356], [11.531, 2.579, 3.692], [0.944, 2.836, 2.813], [3.764, 7.437, 14.237], [0.803, 10.683, 10.955], [4.946, 13.249, 4.532], [13.123, 0.42, 13.382], [13.587, 12.022, 1.519]]}}, "structure_relaxed_by_dft": {"cubic_cell_side_angstrom": 14.807, "positions_angstrom": {"Ge": [[6.956, 5.054, 12.341], [14.678, 2.925, 9.055], [0.093, 0.566, 5.792], [9.526, 5.31, 14.734], [5.031, 11.916, 2.298], [6.466, 3.633, 3.41], [11.503, 11.593, 14.068], [9.29, 12.984, 11.328], [4.568, 13.36, 0.36], [2.778, 0.76, 8.684], [8.905, 10.349, 8.801], [4.325, 2.528, 9.663], [12.465, 12.128, 3.922], [11.617, 5.163, 3.288], [8.127, 12.493, 0.09], [4.286, 6.806, 2.023], [6.344, 6.667, 4.957], [7.307, 0.715, 9.696], [2.01, 2.505, 13.038], [13.257, 9.443, 1.462], [11.492, 2.448, 6.315], [0.608, 8.192, 7.277], [1.548, 4.81, 8.915], [1.589, 11.826, 8.666], [5.208, 0.702, 3.108]], "Se": [[7.651, 4.547, 5.221], [6.23, 7.442, 7.28], [14.447, 8.677, 3.427], [8.199, 8.187, 4.372], [13.906, 2.805, 6.747], [9.459, 5.487, 2.299], [5.765, 1.637, 11.336], [0.782, 6.394, 5.749], [6.561, 14.031, 14.044], [2.215, 5.599, 2.338], [2.387, 1.135, 6.376], [3.873, 3.501, 14.359], [11.023, 8.658, 11.698], [11.103, 10.161, 4.304], [12.224, 2.563, 0.579], [11.595, 5.572, 13.618], [9.873, 8.436, 7.745], [3.754, 0.574, 1.222], [6.127, 5.3, 1.674], [7.237, 13.179, 10.102], [8.851, 5.58, 10.737], [4.431, 2.672, 4.2], [0.719, 0.863, 9.927], [7.533, 10.975, 6.95], [13.233, 9.125, 7.048], [11.731, 6.539, 5.272], [13.499, 5.813, 2.036], [8.944, 11.234, 12.989]], "Si": [[8.925, 7.642, 11.604], [12.672, 8.589, 4.867], [11.743, 7.841, 13.72], [2.588, 5.272, 0.097], [7.938, 8.744, 6.529], [13.974, 3.748, 1.176]], "Te": [[10.354, 13.668, 0.674], [14.171, 8.57, 13.977], [3.742, 13.198, 9.133], [13.016, 12.826, 11.969], [7.321, 10.759, 1.865], [7.904, 7.334, 13.941], [12.221, 5.547, 8.814], [10.597, 13.966, 4.213], [9.735, 0.479, 12.498], [2.808, 12.467, 13.487], [8.285, 3.243, 13.925], [0.777, 0.234, 14.611], [7.229, 9.187, 10.509], [10.917, 11.843, 9.643], [10.745, 8.803, 1.075], [0.367, 4.627, 13.787], [3.09, 9.125, 11.136], [0.514, 7.103, 9.689], [0.076, 0.163, 2.557], [14.788, 12.014, 5.107], [12.842, 3.636, 10.72], [9.659, 1.783, 10.024], [2.501, 10.002, 7.029], [4.243, 8.465, 4.026], [4.88, 10.905, 12.357], [2.865, 5.235, 6.697], [14.302, 13.235, 7.572], [3.114, 4.456, 10.968], [5.797, 3.724, 7.869], [6.381, 1.101, 7.263], [10.093, 4.221, 7.648], [10.82, 14.763, 6.877], [7.645, 1.47, 2.597], [2.94, 10.398, 2.448], [11.601, 2.571, 3.723], [0.924, 2.779, 2.766], [3.637, 7.523, 14.358], [0.824, 10.719, 10.967], [5.015, 13.334, 4.493], [13.129, 0.512, 13.315], [13.613, 12.028, 1.498]]}}, "run_times": ["melt and quench on a learned NEP in LAMMPS, and an anneal on PET-MAD-S 1.6, 6 runs (100 atoms): 1,037 to 1,183 s each on 4 vCPUs (AMD EPYC).", "r²SCAN+rVV10 relaxation in VASP, 6 runs (100 atoms): 692 to 1,459 s each on 16 vCPUs (AMD EPYC, Intel Xeon).", "r²SCAN response to a field in VASP, 4 runs (100 atoms): 2,112 to 3,708 s each on 16 vCPUs (AMD EPYC).", "r²SCAN+rVV10 force constants in VASP, 4 runs (100 atoms): 742 to 904 s each on 16 vCPUs (AMD EPYC).", "r²SCAN+rVV10 elastic constants in VASP, 6 runs (100 atoms): 813 to 1,471 s each on 16 vCPUs (AMD EPYC, Intel Xeon).", "HSE06 levels in VASP, 4 runs (100 atoms): 189 to 248 s each on 16 vCPUs (AMD EPYC, Intel Xeon).", "r²SCAN optical spectrum in VASP, 4 runs (100 atoms): 573 to 867 s each on 16 vCPUs (AMD EPYC, Intel Xeon)."]}